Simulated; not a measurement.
{"series": "insertion in a surface bond, as the crystal changes (reaction: SiCl₂(g) + H* → SiHCl₂*; face: (111); cover of the other sites: H)", "what_changes": "the crystal", "about": "These values are gathered from the members' own records, and the series may have further members that aren't given here. A pair of members is compared in the methods that have both. The methods disagree on it if two put it in opposite orders, each by more than any stated margin, and it's otherwise too close to tell if one is within that margin. Signs are counted likewise. A percentage is null where the mean size is within the margin. Agreement between methods doesn't show that they're right.", "quantities": [{"quantity": "the barrier from the lowest earlier minimum on the surface to the saddle, in eV", "methods_and_checks": ["Plane-wave PAW DFT on slabs in the DFT code, with no zero-point terms. A learned potential proposed the structures, r²SCAN+rVV10 converged them, and any other method is a single point on those. This sort of step hasn't been checked against measurements. Where 17 of our saddles' energies from the gas were set against experiments, mostly for small molecules on silicon and metals, r²SCAN+rVV10 was off by 0.38 eV on average (70% of their mean size), and too low in 16. On the same structures the error was 0.30 eV (55%) in rev-vdW-DF2, 0.28 eV (51%) in RPBE. RPBE has no dispersion term, so can put a state that dispersion binds, as it does a large adsorbed molecule, far too high. The methods' agreement is therefore also counted without it. A value “on a cluster” is a hybrid's on the slab, corrected to the named method on a cluster that is cut from it, and so isn't independent of that hybrid's."], "members": [{"member": "Ge, at a surface Ge atom", "r²SCAN+rVV10": 0.48, "CCSD(T) on a cluster": 0.59, "HSE06-D3(BJ)": 0.51, "rev-vdW-DF2": 0.56, "RPBE": 0.61, "ωB97M-V": 0.64}, {"member": "Si, at a surface Si atom", "r²SCAN+rVV10": 0.37, "CCSD(T) on a cluster": 0.52, "HSE06-D3(BJ)": 0.42, "rev-vdW-DF2": 0.52, "RPBE": 0.62, "ωB97M-V": 0.6}], "agreement": {"margin": 0.03, "all methods but CCSD(T) on a cluster and RPBE": {"on_each_member's_sign": {"agree": 2, "disagree": 0}, "on_each_pair's_order": {"agree": 1, "disagree": 0}}, "all methods": {"on_each_member's_sign": {"agree": 2, "disagree": 0}, "on_each_pair's_order": {"agree": 0, "disagree": 0, "too_close_to_tell": 1}}, "HSE06-D3(BJ) against r²SCAN+rVV10": {"on_each_member's_sign": {"agree": 2, "disagree": 0}, "on_each_pair's_order": {"agree": 1, "disagree": 0}, "mean_difference": 0.04, "mean_absolute_difference_as_percent_of_the_mean_size": 9.4, "mean_absolute_difference_in_changes_between_members_as_percent_of_their_mean_size": 18.2}, "rev-vdW-DF2 against r²SCAN+rVV10": {"on_each_member's_sign": {"agree": 2, "disagree": 0}, "on_each_pair's_order": {"agree": 1, "disagree": 0}, "mean_difference": 0.115, "mean_absolute_difference_as_percent_of_the_mean_size": 27.1, "mean_absolute_difference_in_changes_between_members_as_percent_of_their_mean_size": 63.6}, "ωB97M-V against r²SCAN+rVV10": {"on_each_member's_sign": {"agree": 2, "disagree": 0}, "on_each_pair's_order": {"agree": 1, "disagree": 0}, "mean_difference": 0.195, "mean_absolute_difference_as_percent_of_the_mean_size": 45.9, "mean_absolute_difference_in_changes_between_members_as_percent_of_their_mean_size": 63.6}, "CCSD(T) on a cluster against r²SCAN+rVV10": {"on_each_member's_sign": {"agree": 2, "disagree": 0}, "on_each_pair's_order": {"agree": 1, "disagree": 0}, "mean_difference": 0.13, "mean_absolute_difference_as_percent_of_the_mean_size": 30.6, "mean_absolute_difference_in_changes_between_members_as_percent_of_their_mean_size": 36.4}, "RPBE against r²SCAN+rVV10": {"on_each_member's_sign": {"agree": 2, "disagree": 0}, "on_each_pair's_order": {"agree": 0, "disagree": 0, "too_close_to_tell": 1}, "mean_difference": 0.19, "mean_absolute_difference_as_percent_of_the_mean_size": 44.7, "mean_absolute_difference_in_changes_between_members_as_percent_of_their_mean_size": 109.1}}}, {"quantity": "the largest rise on the whole way from the reactants to the products, any desorption included, in eV", "methods_and_checks": ["Plane-wave PAW DFT on slabs in the DFT code, with no zero-point terms. A learned potential proposed the structures, r²SCAN+rVV10 converged them, and any other method is a single point on those. This sort of step hasn't been checked against measurements. Where 17 of our saddles' energies from the gas were set against experiments, mostly for small molecules on silicon and metals, r²SCAN+rVV10 was off by 0.38 eV on average (70% of their mean size), and too low in 16. On the same structures the error was 0.30 eV (55%) in rev-vdW-DF2, 0.28 eV (51%) in RPBE. RPBE has no dispersion term, so can put a state that dispersion binds, as it does a large adsorbed molecule, far too high. The methods' agreement is therefore also counted without it. A value “on a cluster” is a hybrid's on the slab, corrected to the named method on a cluster that is cut from it, and so isn't independent of that hybrid's."], "members": [{"member": "Ge, at a surface Ge atom", "r²SCAN+rVV10": 0.48, "CCSD(T) on a cluster": 0.59, "HSE06-D3(BJ)": 0.51, "rev-vdW-DF2": 0.56, "RPBE": 0.61, "ωB97M-V": 0.64}, {"member": "Si, at a surface Si atom", "r²SCAN+rVV10": 0.37, "CCSD(T) on a cluster": 0.52, "HSE06-D3(BJ)": 0.42, "rev-vdW-DF2": 0.52, "RPBE": 0.72, "ωB97M-V": 0.6}], "agreement": {"margin": 0.03, "all methods but CCSD(T) on a cluster and RPBE": {"on_each_member's_sign": {"agree": 2, "disagree": 0}, "on_each_pair's_order": {"agree": 1, "disagree": 0}}, "all methods": {"on_each_member's_sign": {"agree": 2, "disagree": 0}, "on_each_pair's_order": {"agree": 0, "disagree": 1}}, "HSE06-D3(BJ) against r²SCAN+rVV10": {"on_each_member's_sign": {"agree": 2, "disagree": 0}, "on_each_pair's_order": {"agree": 1, "disagree": 0}, "mean_difference": 0.04, "mean_absolute_difference_as_percent_of_the_mean_size": 9.4, "mean_absolute_difference_in_changes_between_members_as_percent_of_their_mean_size": 18.2}, "rev-vdW-DF2 against r²SCAN+rVV10": {"on_each_member's_sign": {"agree": 2, "disagree": 0}, "on_each_pair's_order": {"agree": 1, "disagree": 0}, "mean_difference": 0.115, "mean_absolute_difference_as_percent_of_the_mean_size": 27.1, "mean_absolute_difference_in_changes_between_members_as_percent_of_their_mean_size": 63.6}, "ωB97M-V against r²SCAN+rVV10": {"on_each_member's_sign": {"agree": 2, "disagree": 0}, "on_each_pair's_order": {"agree": 1, "disagree": 0}, "mean_difference": 0.195, "mean_absolute_difference_as_percent_of_the_mean_size": 45.9, "mean_absolute_difference_in_changes_between_members_as_percent_of_their_mean_size": 63.6}, "CCSD(T) on a cluster against r²SCAN+rVV10": {"on_each_member's_sign": {"agree": 2, "disagree": 0}, "on_each_pair's_order": {"agree": 1, "disagree": 0}, "mean_difference": 0.13, "mean_absolute_difference_as_percent_of_the_mean_size": 30.6, "mean_absolute_difference_in_changes_between_members_as_percent_of_their_mean_size": 36.4}, "RPBE against r²SCAN+rVV10": {"on_each_member's_sign": {"agree": 2, "disagree": 0}, "on_each_pair's_order": {"agree": 0, "disagree": 1}, "mean_difference": 0.24, "mean_absolute_difference_as_percent_of_the_mean_size": 56.5, "mean_absolute_difference_in_changes_between_members_as_percent_of_their_mean_size": 200.0}}}, {"quantity": "the saddle's energy from the gas, in eV", "methods_and_checks": ["Plane-wave PAW DFT on slabs in the DFT code, with no zero-point terms. A learned potential proposed the structures, r²SCAN+rVV10 converged them, and any other method is a single point on those. This sort of step hasn't been checked against measurements. Where 17 of our saddles' energies from the gas were set against experiments, mostly for small molecules on silicon and metals, r²SCAN+rVV10 was off by 0.38 eV on average (70% of their mean size), and too low in 16. On the same structures the error was 0.30 eV (55%) in rev-vdW-DF2, 0.28 eV (51%) in RPBE. RPBE has no dispersion term, so can put a state that dispersion binds, as it does a large adsorbed molecule, far too high. The methods' agreement is therefore also counted without it. A value “on a cluster” is a hybrid's on the slab, corrected to the named method on a cluster that is cut from it, and so isn't independent of that hybrid's."], "members": [{"member": "Ge, at a surface Ge atom", "r²SCAN+rVV10": -0.05, "CCSD(T) on a cluster": 0.27, "HSE06-D3(BJ)": -0.16, "rev-vdW-DF2": 0.08, "RPBE": 0.63, "ωB97M-V": 0.32}, {"member": "Si, at a surface Si atom", "r²SCAN+rVV10": -0.02, "CCSD(T) on a cluster": 0.25, "HSE06-D3(BJ)": -0.14, "rev-vdW-DF2": 0.14, "RPBE": 0.72, "ωB97M-V": 0.32}], "agreement": {"margin": 0.03, "all methods but CCSD(T) on a cluster and RPBE": {"on_each_member's_sign": {"agree": 0, "disagree": 2}, "on_each_pair's_order": {"agree": 0, "disagree": 0, "too_close_to_tell": 1}}, "all methods": {"on_each_member's_sign": {"agree": 0, "disagree": 2}, "on_each_pair's_order": {"agree": 0, "disagree": 0, "too_close_to_tell": 1}}, "HSE06-D3(BJ) against r²SCAN+rVV10": {"on_each_member's_sign": {"agree": 1, "disagree": 0, "too_close_to_tell": 1}, "on_each_pair's_order": {"agree": 0, "disagree": 0, "too_close_to_tell": 1}, "mean_difference": -0.115, "mean_absolute_difference_as_percent_of_the_mean_size": 328.6, "mean_absolute_difference_in_changes_between_members_as_percent_of_their_mean_size": 33.3}, "rev-vdW-DF2 against r²SCAN+rVV10": {"on_each_member's_sign": {"agree": 0, "disagree": 1, "too_close_to_tell": 1}, "on_each_pair's_order": {"agree": 0, "disagree": 0, "too_close_to_tell": 1}, "mean_difference": 0.145, "mean_absolute_difference_as_percent_of_the_mean_size": 414.3, "mean_absolute_difference_in_changes_between_members_as_percent_of_their_mean_size": 100.0}, "ωB97M-V against r²SCAN+rVV10": {"on_each_member's_sign": {"agree": 0, "disagree": 1, "too_close_to_tell": 1}, "on_each_pair's_order": {"agree": 0, "disagree": 0, "too_close_to_tell": 1}, "mean_difference": 0.355, "mean_absolute_difference_as_percent_of_the_mean_size": 1014.3, "mean_absolute_difference_in_changes_between_members_as_percent_of_their_mean_size": 100.0}, "CCSD(T) on a cluster against r²SCAN+rVV10": {"on_each_member's_sign": {"agree": 0, "disagree": 1, "too_close_to_tell": 1}, "on_each_pair's_order": {"agree": 0, "disagree": 0, "too_close_to_tell": 1}, "mean_difference": 0.295, "mean_absolute_difference_as_percent_of_the_mean_size": 842.9, "mean_absolute_difference_in_changes_between_members_as_percent_of_their_mean_size": 166.7}, "RPBE against r²SCAN+rVV10": {"on_each_member's_sign": {"agree": 0, "disagree": 1, "too_close_to_tell": 1}, "on_each_pair's_order": {"agree": 0, "disagree": 0, "too_close_to_tell": 1}, "mean_difference": 0.71, "mean_absolute_difference_as_percent_of_the_mean_size": 2028.6, "mean_absolute_difference_in_changes_between_members_as_percent_of_their_mean_size": 200.0}}}, {"quantity": "the adsorption energy, in eV", "methods_and_checks": ["Plane-wave PAW DFT on slabs in the DFT code, with no zero-point terms. A learned potential proposed the structures, r²SCAN+rVV10 converged them, and any other method is a single point on those. This sort of step hasn't been checked against measurements. Where 17 of our saddles' energies from the gas were set against experiments, mostly for small molecules on silicon and metals, r²SCAN+rVV10 was off by 0.38 eV on average (70% of their mean size), and too low in 16. On the same structures the error was 0.30 eV (55%) in rev-vdW-DF2, 0.28 eV (51%) in RPBE. RPBE has no dispersion term, so can put a state that dispersion binds, as it does a large adsorbed molecule, far too high. The methods' agreement is therefore also counted without it. A value “on a cluster” is a hybrid's on the slab, corrected to the named method on a cluster that is cut from it, and so isn't independent of that hybrid's."], "members": [{"member": "Ge, at a surface Ge atom", "r²SCAN+rVV10": -0.52, "CCSD(T) on a cluster": -0.33, "HSE06-D3(BJ)": -0.67, "rev-vdW-DF2": -0.48, "RPBE": 0.02, "ωB97M-V": -0.32}, {"member": "Si, at a surface Si atom", "r²SCAN+rVV10": -0.4, "CCSD(T) on a cluster": -0.28, "HSE06-D3(BJ)": -0.56, "rev-vdW-DF2": -0.39, "RPBE": 0.1, "ωB97M-V": -0.29}], "agreement": {"margin": 0.03, "all methods but CCSD(T) on a cluster and RPBE": {"on_each_member's_sign": {"agree": 2, "disagree": 0}, "on_each_pair's_order": {"agree": 0, "disagree": 0, "too_close_to_tell": 1}}, "all methods": {"on_each_member's_sign": {"agree": 0, "disagree": 1, "too_close_to_tell": 1}, "on_each_pair's_order": {"agree": 0, "disagree": 0, "too_close_to_tell": 1}}, "HSE06-D3(BJ) against r²SCAN+rVV10": {"on_each_member's_sign": {"agree": 2, "disagree": 0}, "on_each_pair's_order": {"agree": 1, "disagree": 0}, "mean_difference": -0.155, "mean_absolute_difference_as_percent_of_the_mean_size": 33.7, "mean_absolute_difference_in_changes_between_members_as_percent_of_their_mean_size": 8.3}, "rev-vdW-DF2 against r²SCAN+rVV10": {"on_each_member's_sign": {"agree": 2, "disagree": 0}, "on_each_pair's_order": {"agree": 1, "disagree": 0}, "mean_difference": 0.025, "mean_absolute_difference_as_percent_of_the_mean_size": 5.4, "mean_absolute_difference_in_changes_between_members_as_percent_of_their_mean_size": 25.0}, "ωB97M-V against r²SCAN+rVV10": {"on_each_member's_sign": {"agree": 2, "disagree": 0}, "on_each_pair's_order": {"agree": 0, "disagree": 0, "too_close_to_tell": 1}, "mean_difference": 0.155, "mean_absolute_difference_as_percent_of_the_mean_size": 33.7, "mean_absolute_difference_in_changes_between_members_as_percent_of_their_mean_size": 75.0}, "CCSD(T) on a cluster against r²SCAN+rVV10": {"on_each_member's_sign": {"agree": 2, "disagree": 0}, "on_each_pair's_order": {"agree": 1, "disagree": 0}, "mean_difference": 0.155, "mean_absolute_difference_as_percent_of_the_mean_size": 33.7, "mean_absolute_difference_in_changes_between_members_as_percent_of_their_mean_size": 58.3}, "RPBE against r²SCAN+rVV10": {"on_each_member's_sign": {"agree": 0, "disagree": 1, "too_close_to_tell": 1}, "on_each_pair's_order": {"agree": 1, "disagree": 0}, "mean_difference": 0.52, "mean_absolute_difference_as_percent_of_the_mean_size": 113.0, "mean_absolute_difference_in_changes_between_members_as_percent_of_their_mean_size": 33.3}}}, {"quantity": "the reaction energy, in eV", "methods_and_checks": ["Plane-wave PAW DFT on slabs in the DFT code, with no zero-point terms. A learned potential proposed the structures, r²SCAN+rVV10 converged them, and any other method is a single point on those. This sort of step hasn't been checked against measurements. Where 17 of our saddles' energies from the gas were set against experiments, mostly for small molecules on silicon and metals, r²SCAN+rVV10 was off by 0.38 eV on average (70% of their mean size), and too low in 16. On the same structures the error was 0.30 eV (55%) in rev-vdW-DF2, 0.28 eV (51%) in RPBE. RPBE has no dispersion term, so can put a state that dispersion binds, as it does a large adsorbed molecule, far too high. The methods' agreement is therefore also counted without it. A value “on a cluster” is a hybrid's on the slab, corrected to the named method on a cluster that is cut from it, and so isn't independent of that hybrid's."], "members": [{"member": "Ge, at a surface Ge atom", "r²SCAN+rVV10": -2.11, "CCSD(T) on a cluster": -2.02, "HSE06-D3(BJ)": -2.25, "rev-vdW-DF2": -1.8, "RPBE": -1.25, "ωB97M-V": -1.9}, {"member": "Si, at a surface Si atom", "r²SCAN+rVV10": -1.94, "CCSD(T) on a cluster": -1.86, "HSE06-D3(BJ)": -2.1, "rev-vdW-DF2": -1.65, "RPBE": -1.08, "ωB97M-V": -1.72}], "agreement": {"margin": 0.03, "all methods but CCSD(T) on a cluster and RPBE": {"on_each_member's_sign": {"agree": 2, "disagree": 0}, "on_each_pair's_order": {"agree": 1, "disagree": 0}}, "all methods": {"on_each_member's_sign": {"agree": 2, "disagree": 0}, "on_each_pair's_order": {"agree": 1, "disagree": 0}}, "HSE06-D3(BJ) against r²SCAN+rVV10": {"on_each_member's_sign": {"agree": 2, "disagree": 0}, "on_each_pair's_order": {"agree": 1, "disagree": 0}, "mean_difference": -0.15, "mean_absolute_difference_as_percent_of_the_mean_size": 7.4, "mean_absolute_difference_in_changes_between_members_as_percent_of_their_mean_size": 11.8}, "rev-vdW-DF2 against r²SCAN+rVV10": {"on_each_member's_sign": {"agree": 2, "disagree": 0}, "on_each_pair's_order": {"agree": 1, "disagree": 0}, "mean_difference": 0.3, "mean_absolute_difference_as_percent_of_the_mean_size": 14.8, "mean_absolute_difference_in_changes_between_members_as_percent_of_their_mean_size": 11.8}, "ωB97M-V against r²SCAN+rVV10": {"on_each_member's_sign": {"agree": 2, "disagree": 0}, "on_each_pair's_order": {"agree": 1, "disagree": 0}, "mean_difference": 0.215, "mean_absolute_difference_as_percent_of_the_mean_size": 10.6, "mean_absolute_difference_in_changes_between_members_as_percent_of_their_mean_size": 5.9}, "CCSD(T) on a cluster against r²SCAN+rVV10": {"on_each_member's_sign": {"agree": 2, "disagree": 0}, "on_each_pair's_order": {"agree": 1, "disagree": 0}, "mean_difference": 0.085, "mean_absolute_difference_as_percent_of_the_mean_size": 4.2, "mean_absolute_difference_in_changes_between_members_as_percent_of_their_mean_size": 5.9}, "RPBE against r²SCAN+rVV10": {"on_each_member's_sign": {"agree": 2, "disagree": 0}, "on_each_pair's_order": {"agree": 1, "disagree": 0}, "mean_difference": 0.86, "mean_absolute_difference_as_percent_of_the_mean_size": 42.5, "mean_absolute_difference_in_changes_between_members_as_percent_of_their_mean_size": 0.0}}}]}